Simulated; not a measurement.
{"formula": "TiB2", "space_group": "P6/mmm", "property": "core-level shift in X-ray photoemission", "of": {"line": "Ti 2p", "reference": "titanium, in space group 194"}, "method": {"name": "r²SCAN without spin–orbit coupling, with a core electron lifted to the Fermi level on one atom in a supercell of 81 atoms, and the valence electrons relaxed (ΔSCF). Our own script subtracts the reference crystal's result", "program": "VASP 6.6.1", "known_error": "In our tests on 43 lines of metals it missed the measured shifts by 0.3 eV on average, and Pd's and Pt's in intermetallics were about 0.6 too high."}, "notes": ["A positive shift is a higher binding energy than the reference's. The initial-state part is from the level's depth in the ground state, and the screening part is positive where the hole is screened less well than in the reference. Satellites, vibrations and surfaces are left out.", "The level's depth is from the crystal's own cell, and the screening part from two runs of the supercell with the same settings, with the hole and without. There the hole's atom is a species of its own, and the others may have softer PAW files.", "The reference was calculated at its measured structure."], "structure": {"cell": {"a": 3.025, "c": 3.222}, "sites": [["Ti", "1a", 0, 0, 0], ["B", "2d", "1/3", "2/3", 0.5]], "relaxed_in": "r²SCAN", "starting_structure": "a measured one from the Crystallography Open Database"}, "values": {"binding_energy_from_the_fermi_level_eV": 454.32, "binding_energy_shift_eV": 0.52, "initial_state_part_eV": 0.18, "screening_part_eV": 0.34, "counted_from": "the Fermi level", "reference_counted_from": "the Fermi level"}, "ground_state": {"method": "r²SCAN", "program": "our DFT code", "energy_above_hull_meV_per_atom": 0, "magnetic_order": "none"}, "run_times": {"this_property": ["VASP, r²SCAN ground state with its core levels, 2 runs: 31 s (3 atoms, 10,164 k-points) and 37 s (2 atoms, 6,776 k-points) on 16 vCPUs (AMD EPYC).", "VASP, r²SCAN ΔSCF core-level binding energy from a ground state and a core-hole run, 2 runs (4×4×4 k-mesh): 7.7 min (81 atoms) and 8.3 min (36 atoms) on 16 vCPUs (AMD EPYC).", "Together these used 4.6 vCPU-hours.", "Its runs, timed or not, include those on its reference."]}}